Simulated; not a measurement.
{"formula": "LaAlO3", "space_group": "R-3c", "property": "a dopant's or impurity's charge states, levels and formation energy", "of": {"defect": "Ti on Al's site"}, "series": ["Guests on Al's site in LaAlO3 (R-3c)", "Ti on Al's site in different crystals"], "results": {"r²SCAN": {"method": {"name": "r²SCAN supercell at one k-point, searched from several starting structures in PBEsol, corrected for its size, and set against HSE06's band edges, with the energies of the states that are stable or nearly so from a larger supercell of 200 atoms", "program": "VASP 6.6.1 for the supercells and the alignment of the band edges, and our DFT code for the host's permittivities, gap in HSE06 and competing phases, with our own scripts for the search, the relaxations and the size correction", "known_error": "As it's run here, against 45 measured levels of 3d metals on a site (19 in Si or Ge), this method was 0.21 eV off on average, or 17% of the gap (101% at worst), and mostly too high, where guessing mid-gap is 24% off. Any that it didn't find in the gap (8) count as at its edge. That missed our pass mark, since it often mistook the change from one guest to another. As it's run here, 30 levels of 3d metals were 0.19 eV from measured ones on average, or 22% of their mean depth, and mostly too high. Any that it didn't find in the gap (1) count as at its edge. The tests of the method as it's run here weren't blind: the calculation, and our rules for which values count, were refined after results on those cases had been seen, though nothing was fitted to them. With earlier builds and no larger supercell, a blind test passed our mark on 28 levels of Ti to Cu, nearly all in tetrahedral semiconductors, whose depths were 0.18 eV from measured ones on average (21% of the mean depth), though both in gaps of over 3.5 eV were 0.8 eV too high. Formation energies were checked only for 8 interstitial 3d metals in Si, and were 0.43 eV (16%) from measured ones on average, and mostly too low.", "formation_energies": "They are VASP's, all lowered by 0.20 eV, which is our DFT code's difference from it on single points at a charge of +1, each with its own elements. That is because VASP's PAW files here are lighter."}, "values": {"host_band_gap_in_HSE06_eV": 5.32, "stable_charges": [1, 0, -1], "further_charges_may_be_stable": true, "transition_levels": [{"charges": "+1/0", "above_valence_band_eV": 4.32, "below_conduction_band_eV": 1.0}, {"charges": "0/-1", "above_valence_band_eV": 5.24, "below_conduction_band_eV": 0.08}], "formation_energy_with_fermi_level_at_valence_band_top_eV": {"+1": -3.79, "0": 0.54, "-1": 5.78}, "formation_energy_with_fermi_level_in_mid_gap_eV": -1.13, "growth_for_these_energies": {"favours_the_defect": "most", "chemical_potentials_from_elements_at_0_K_eV": {"Ti": -0.74, "Al": -1.19}, "in_equilibrium_with": ["solid LaTiO₃ from the Materials Project"]}, "unpaired_electrons": {"+1": 0, "0": 1, "-1": 2}}, "bader_charges": {"method": "Bader's partition of r²SCAN's density in our DFT code, on VASP's structures and spins, in units of e. They are usually much smaller than formal charges.", "by_the_cell's_charge": {"+1": {"guest": 2.32, "atom_that_it_replaces": 2.6, "nearest_neighbours": [{"element": "O", "count": 6, "mean_charge": -1.43, "in_the_perfect_crystal": -1.58}]}, "0": {"guest": 2.01, "atom_that_it_replaces": 2.6, "nearest_neighbours": [{"element": "O", "count": 6, "mean_charge": -1.48, "in_the_perfect_crystal": -1.58}]}, "−1": {"guest": 1.79, "atom_that_it_replaces": 2.6, "nearest_neighbours": [{"element": "O", "count": 6, "mean_charge": -1.5, "in_the_perfect_crystal": -1.58}]}}}, "second_code": {"method": "Our DFT code repeated the stable states in r²SCAN as single points on VASP's structures and spins, with its own PAW files and its own energies of the elements. It then searched each for a lower electronic state, with the spin free and the atoms held. The structures, the band edges, any change in a larger supercell and any hydrogen-like estimate are taken from the first calculation, so those aren't checked.", "levels_above_valence_band": {"(+1/0)": {"VASP_eV": 4.32, "dft_eV": 4.32, "difference_as_percent_of_the_gap": 0.0}, "(0/−1)": {"VASP_eV": 5.24, "dft_eV": 5.22, "difference_as_percent_of_the_gap": -0.2}}, "formation_energy_from_the_elements_in_mid_gap": {"dft_eV": -0.69, "difference_as_percent": -40.4}, "search_by_charge": {"+1": "It found no state more than 0.05 eV lower.", "0": "It found no state more than 0.05 eV lower.", "−1": "It found no state more than 0.05 eV lower."}}, "g0w0": {"method": "Our DFT code ran G₀W₀ from r²SCAN, without spin–orbit coupling, on the host's own cell, with a k-mesh of 3×3×3, and on the defect's closed shells, with the supercell's 80 sites and one k-point. A closed shell's quasiparticle gives the level with the atoms held, and our own code corrects that for the cell's size, taking its charge as a point. VASP's energy of the relaxation that follows is added where an electron leaves, and subtracted where one arrives. A level that takes several electrons at once is the mean of its steps. These levels weren't converged in the cell's size or checked against measurements, and a d or f level can depend strongly on the functional from which G₀W₀ starts.", "host's_gap_eV": 5.89, "levels": {"(+1/0)": {"r²SCAN's_level_as_percent_of_HSE06's_gap": 81, "G₀W₀'s_level_above_its_valence_band_eV": 4.37, "as_percent_of_its_gap": 74, "steps": [{"from_charge": 1, "to_charge": 0, "G₀W₀'s_level_with_the_atoms_held_eV": 5.26, "r²SCAN's_relaxation_energy_eV": 0.88, "change_in_a_larger_supercell_eV": -0.01}]}}}}, "HSE06": {"method": {"name": "HSE06 supercell at one k-point, with the atoms relaxed from where r²SCAN left them after a search in PBEsol, and corrected for its size, with r²SCAN's changes of energy in a larger supercell of 200 atoms", "program": "Our DFT code, after the semilocal runs in VASP 6.6.1, with our own scripts for the search, the relaxations and the size correction", "known_error": "As it's run here, against 45 measured levels of 3d metals on a site (19 in Si or Ge), this method was 0.18 eV off on average, or 16% of the gap (101% at worst), where guessing mid-gap is 24% off. Any that it didn't find in the gap (7) count as at its edge. That missed our pass mark, since it often mistook the change from one guest to another. As it's run here, 30 levels of 3d metals were 0.18 eV from measured ones on average, or 21% of their mean depth. Any that it didn't find in the gap (5) count as at its edge. The tests of the method as it's run here weren't blind: the calculation, and our rules for which values count, were refined after results on those cases had been seen, though nothing was fitted to them."}, "values": {"host_band_gap_eV": 5.48, "stable_charges": [1, 0, -1], "transition_levels": [{"charges": "+1/0", "above_valence_band_eV": 4.06, "below_conduction_band_eV": 1.42}, {"charges": "0/-1", "above_valence_band_eV": 5.42, "below_conduction_band_eV": 0.06}], "capture_of_a_carrier": {"charge_before": 0, "captures": "hole", "zero_phonon_line_eV": 4.06, "relaxation_energy_eV": 1.0, "mean_phonon_energy_meV": 85, "huang_rhys_factor": 11.8, "classical_barrier_to_nonradiative_capture_eV": 2.32, "emission_peak_if_radiative_eV": 3.05, "emission_width_at_300_K_eV": 0.71}}}, "DD-RSH-CAM": {"method": {"name": "DD-RSH-CAM supercell at one k-point, with the atoms relaxed from where r²SCAN left them after a search in PBEsol, and corrected for its size, with r²SCAN's changes of energy in a larger supercell of 200 atoms", "program": "Our DFT code, after the semilocal runs in VASP 6.6.1, with our own scripts for the search, the relaxations and the size correction", "known_error": "As it's run here, against 42 measured levels of 3d metals on a site (19 in Si or Ge), this method was 0.23 eV off on average, or 19% of the gap (89% at worst), where guessing mid-gap is 24% off. Any that it didn't find in the gap (7) count as at its edge. That missed our pass mark, since it often mistook the change from one guest to another. It gave no value for 3 more. As it's run here, 27 levels of 3d metals were 0.44 eV from measured ones on average, or 51% of their mean depth. We count that as a miss. Any that it didn't find in the gap (7) count as at its edge. It gave no value for 3 more, which may be the harder ones. The tests of the method as it's run here weren't blind: the calculation, and our rules for which values count, were refined after results on those cases had been seen, though nothing was fitted to them."}, "values": {"host_band_gap_eV": 6.42, "stable_charges": [1, 0, -1], "transition_levels": [{"charges": "+1/0", "above_valence_band_eV": 4.55, "below_conduction_band_eV": 1.87}, {"charges": "0/-1", "above_valence_band_eV": 6.22, "below_conduction_band_eV": 0.2}], "capture_of_a_carrier": {"charge_before": 0, "captures": "hole", "zero_phonon_line_eV": 4.55, "relaxation_energy_eV": 1.14, "mean_phonon_energy_meV": 87, "huang_rhys_factor": 13.1, "classical_barrier_to_nonradiative_capture_eV": 2.54, "emission_peak_if_radiative_eV": 3.41, "emission_width_at_300_K_eV": 0.77}}}}, "formation_energy_from_the_elements_in_mid_gap": {"about": "The guest comes from its element at 0 K, and any atom that it replaces returns to its own, so no compound limits their chemical potentials. The Fermi level is in the middle of HSE06's gap, and each method has its own lowest charge there. The elements have r²SCAN's structures and magnetic orders in each method, but for weak moments and moves worth under 0.05 eV, and any change that r²SCAN found in a larger supercell is added in each. Unless it's noted otherwise, the r²SCAN and rev-vdW-DF2 values are VASP's, shifted by our DFT code's difference from it on single points in r²SCAN. The HSE06 value comes from the same code and supercells as its levels, with no dispersion forces. The rev-vdW-DF2 value comes from single points in VASP on r²SCAN's structures and spins, at each charge within 0.5 eV of the lowest in r²SCAN. HSE06's and rev-vdW-DF2's formation energies haven't been checked against measurements. HSE06's value rests on elemental Ti, and a hybrid is poorly suited to a metal with partly filled d bands.", "r²SCAN": {"program": "VASP, shifted towards our DFT code", "charge": 1, "energy_eV": -0.69}, "HSE06": {"program": "our DFT code", "charge": 1, "energy_eV": -0.75, "by_charge_with_fermi_level_at_valence_band_top_eV": {"+1": -3.49, "0": 0.56, "−1": 5.98}}, "rev-vdW-DF2": {"program": "VASP, shifted towards our DFT code", "charge": 1, "energy_eV": -0.51}, "agreement": {"on_the_sign": "they agree", "spread_eV": 0.24, "spread_as_percent_of_the_mean_size": 37}}, "explaining_quantities": {"about": "These are for the first supercell, and the charges that came out stable, except those whose energy is only an estimate. Each functional relaxes from the last one's structure, and stops once it's predicted to gain under 8 meV more (16 in r²SCAN, after its first step), so distances may be a few hundredths of an Å off its own minimum, or still the last one's. One k-point can split bonds that should be equal, by as much as 6% for a soft centre in a narrow gap, and so a splitting of that size doesn't show a real distortion. A guest's move off its site may be false too. Orbitals are Kohn–Sham ones at the supercell's one k-point, which misses the band edges, and count from that functional's own valence-band top with no correction for the cell's charge, so they aren't transition levels. The nearest atoms needn't all be bonded.", "host_band_edges_on_r²SCAN's_structure_with_the_mean_potentials_aligned": {"r²SCAN": {"valence_band_top_eV": 0.0, "conduction_band_bottom_eV": 4.39}, "HSE06": {"valence_band_top_eV": -0.78, "conduction_band_bottom_eV": 4.54}}, "host_static_permittivity_in_r²SCAN_principal_values": [26.1, 26.1, 29.2], "r²SCAN": {"moments_and_shares": "within VASP's atomic spheres", "nearest_atoms_of_the_replaced_atom_Å": {"O": [1.9, 1.9, 1.9, 1.9, 1.9, 1.9]}, "by_charge": {"+1": {"nearest_atoms_Å": {"O": [1.94, 1.94, 1.94, 1.94, 1.94, 1.94]}, "guest_off_its_site_Å": 0.0, "largest_move_of_a_host_atom_Å": 0.06, "the_cell's_moment_μB": 0, "highest_filled_orbital": {"eV": -0.1, "percent_on_the_guest": 0}, "lowest_empty_orbital": {"eV": 3.63, "percent_on_the_guest": 80}}, "0": {"nearest_atoms_Å": {"O": [1.99, 1.99, 1.99, 1.99, 2.0, 2.0]}, "guest_off_its_site_Å": 0.0, "largest_move_of_a_host_atom_Å": 0.12, "the_cell's_moment_μB": 1, "moment_on_the_guest_μB": 0.78, "highest_filled_orbital": {"eV": 3.58, "percent_on_the_guest": 77}, "lowest_empty_orbital": {"eV": 4.31, "percent_on_the_guest": 74}}, "-1": {"nearest_atoms_Å": {"O": [2.01, 2.01, 2.02, 2.02, 2.03, 2.02]}, "guest_off_its_site_Å": 0.0, "largest_move_of_a_host_atom_Å": 0.22, "the_cell's_moment_μB": 2, "moment_on_the_guest_μB": 1.2, "highest_filled_orbital": {"eV": 4.38, "percent_on_the_guest": 58}, "lowest_empty_orbital": {"eV": 4.68, "percent_on_the_guest": 1}}}}, "HSE06": {"moments_and_shares": "Hirshfeld's and Voronoi's, in our DFT code", "nearest_atoms_of_the_replaced_atom_Å": {"O": [1.9, 1.9, 1.91, 1.91, 1.91, 1.91]}, "by_charge": {"+1": {"nearest_atoms_Å": {"O": [1.93, 1.93, 1.93, 1.93, 1.93, 1.93]}, "guest_off_its_site_Å": 0.0, "largest_move_of_a_host_atom_Å": 0.07, "the_cell's_moment_μB": 0, "highest_filled_orbital": {"eV": -0.11, "percent_on_the_guest": 0}, "lowest_empty_orbital": {"eV": 4.99, "percent_on_the_guest": 68}}, "0": {"nearest_atoms_Å": {"O": [1.97, 1.97, 2.0, 2.0, 2.0, 2.0]}, "guest_off_its_site_Å": 0.0, "largest_move_of_a_host_atom_Å": 0.12, "the_cell's_moment_μB": 1, "moment_on_the_guest_μB": 0.79, "highest_filled_orbital": {"eV": 3.42, "percent_on_the_guest": 70}, "lowest_empty_orbital": {"eV": 5.97, "percent_on_the_guest": 1}}, "-1": {"nearest_atoms_Å": {"O": [2.03, 2.03, 2.05, 2.05, 2.05, 2.05]}, "guest_off_its_site_Å": 0.0, "largest_move_of_a_host_atom_Å": 0.22, "the_cell's_moment_μB": 2, "moment_on_the_guest_μB": 1.37, "highest_filled_orbital": {"eV": 4.72, "percent_on_the_guest": 63}, "lowest_empty_orbital": {"eV": 5.74, "percent_on_the_guest": 0}}}}, "DD-RSH-CAM": {"moments_and_shares": "Hirshfeld's and Voronoi's, in our DFT code", "nearest_atoms_of_the_replaced_atom_Å": {"O": [1.9, 1.9, 1.9, 1.9, 1.91, 1.91]}, "by_charge": {"+1": {"nearest_atoms_Å": {"O": [1.92, 1.92, 1.92, 1.92, 1.93, 1.93]}, "guest_off_its_site_Å": 0.0, "largest_move_of_a_host_atom_Å": 0.07, "the_cell's_moment_μB": 0, "highest_filled_orbital": {"eV": -0.11, "percent_on_the_guest": 0}, "lowest_empty_orbital": {"eV": 6.4, "percent_on_the_guest": 64}}, "0": {"nearest_atoms_Å": {"O": [1.98, 1.98, 2.0, 2.0, 2.01, 2.01]}, "guest_off_its_site_Å": 0.0, "largest_move_of_a_host_atom_Å": 0.12, "the_cell's_moment_μB": 1, "moment_on_the_guest_μB": 0.82, "highest_filled_orbital": {"eV": 2.93, "percent_on_the_guest": 71}, "lowest_empty_orbital": {"eV": 7.0, "percent_on_the_guest": 0}}, "-1": {"nearest_atoms_Å": {"O": [2.04, 2.04, 2.06, 2.06, 2.06, 2.06]}, "guest_off_its_site_Å": 0.0, "largest_move_of_a_host_atom_Å": 0.22, "the_cell's_moment_μB": 2, "moment_on_the_guest_μB": 1.47, "highest_filled_orbital": {"eV": 4.73, "percent_on_the_guest": 68}, "lowest_empty_orbital": {"eV": 6.75, "percent_on_the_guest": 0}}}}}, "structure": {"host": {"relaxed_in": "r²SCAN", "relaxed_by": "our DFT code", "cell": {"a": 5.369, "c": 13.111}, "sites": [["La", "6a", 0, 0, 0.25], ["Al", "6b", 0, 0, 0], ["O", "18e", 0.47, 0, 0.25]], "starting_structure": "a measured one from the Crystallography Open Database"}, "defect_in_r²SCAN": {"supercell_vectors_Å": [[-5.369, 3.1, 8.74], [-5.369, -3.1, -8.74], [0.0, -6.199, 8.74]], "the_16_nearest_atoms_from_the_guest_by_charge_Å": {"+1": [["O", -1.27, 0.95, -1.11], ["O", 1.27, -0.95, 1.11], ["O", -0.2, -1.58, -1.11], ["O", 0.2, 1.58, 1.11], ["O", 1.46, 0.61, -1.12], ["O", -1.46, -0.61, 1.12], ["La", 0.0, 0.0, 3.33], ["La", 0.0, 0.0, -3.33], ["La", -2.74, -1.57, -1.11], ["La", -2.73, 1.58, 1.11], ["La", 2.74, 1.57, 1.11], ["La", 2.73, -1.58, -1.11], ["La", 0.01, 3.16, -1.11], ["La", -0.01, -3.16, 1.11], ["Al", 0.0, 3.12, 2.2], ["Al", -2.7, -1.56, 2.2]], "0": [["O", -1.3, 1.01, -1.11], ["O", 1.3, -1.01, 1.11], ["O", 1.53, 0.61, -1.13], ["O", -1.53, -0.61, 1.13], ["O", -0.23, -1.65, -1.11], ["O", 0.23, 1.65, 1.11], ["La", 0.0, 0.0, -3.23], ["La", -0.01, 0.0, 3.24], ["La", 0.01, 3.14, -1.09], ["La", -2.72, -1.56, -1.09], ["La", 0.0, -3.14, 1.09], ["La", 2.73, 1.56, 1.09], ["La", 2.72, -1.58, -1.09], ["La", -2.72, 1.58, 1.09], ["Al", -2.71, 1.57, -2.2], ["Al", 2.71, -1.57, 2.2]], "-1": [["O", -1.54, -0.71, 1.08], ["O", 1.54, 0.71, -1.08], ["O", -1.32, 1.06, -1.11], ["O", 1.32, -1.06, 1.1], ["O", -0.11, -1.54, -1.31], ["O", 0.1, 1.54, 1.31], ["La", 2.64, 1.52, 1.07], ["La", -2.65, -1.52, -1.07], ["La", -0.01, 0.03, 3.27], ["La", 0.01, -0.03, -3.28], ["La", 0.01, -3.1, 1.09], ["La", -0.01, 3.1, -1.09], ["La", 2.7, -1.55, -1.11], ["La", -2.7, 1.55, 1.11], ["Al", 2.71, -1.57, 2.2], ["Al", -2.71, 1.57, -2.2]]}}}, "notes": {"on all the methods": ["Charges from +1 to −3 were calculated, in a supercell of 80 atoms whose images lie 10.7 Å apart. There, at one mean-value k-point, away from Γ, VASP relaxed 40 defect structures with PBEsol, and then, with r²SCAN, the best at each charge that the defect held. A relaxation stops, often at its first step in the second functional, once it is predicted to gain under 4 meV more in the first or 8 meV in the second (16 after its first step), and that gain is counted. One that runs out of steps may have up to 50 meV left. The size correction (after Kumagai and Oba) uses a static permittivity of 26 to 29 by axis. Of the structures in PBEsol, 20 began from random distortions, at charges of +1, 0 and −1. Where PBEsol left other forms near the best there, the lowest few were relaxed in r²SCAN too. That stage found no clearly lower state that is counted. Since the first supercell's size can decide between close structures, one more of them, at a charge of 0, was relaxed in r²SCAN in a larger one too. No clearly lower state came of that.", "Only the nearest neighbours are listed, so longer bonds may be left out.", "Every value leaves out spin–orbit coupling, which in r²SCAN hardly changes the host's gap.", "The host was relaxed with its symmetry kept. On a coarser k-mesh that both codes took, VASP's gap with the supercell's PAW files differs from our DFT code's in HSE06 by +0.005 eV (+0.1%), and in DD-RSH-CAM by +0.012 eV (+0.2%).", "DD-RSH-CAM's share of exact exchange comes from the electronic permittivity in r²SCAN, and wasn't made self-consistent. Fitted to the screening in the random-phase approximation on r²SCAN's bands, its inverse range is 1.53 Å⁻¹.", "The search can still miss a lower structure. In 91 settled defects of a random sample, twelve further random starting structures at each charge that they held lowered the least energy at some Fermi level by over 0.1 eV in 11, in r²SCAN's first supercell. The median of those falls was 0.4 eV (17% of the gap), and the largest 1.9 eV. Counting unstable charges too, 27 of 424 states fell by over 0.1 eV. This record's values include no such further random structures.", "To scale any error here, 0.1 eV is 1.9% of this crystal's gap in HSE06. The tests and other runs of ours that the methods' notes cite mostly used earlier builds of the programs."], "on r²SCAN": ["Aligned by the mean electrostatic potential, HSE06's valence-band top lies 0.78 eV below r²SCAN's, and its conduction-band bottom 0.14 eV above r²SCAN's, whose gap is 4.39 eV with the supercell's settings. Unless it is said below, a deep level stays put while those edges move, so its depth changes by that edge's shift.", "With r²SCAN, VASP also relaxed the states that are stable or nearly so in a larger supercell, of 200 atoms whose images lie 14.2 Å apart, and corrected them likewise. That changed their energies by 0.00 eV at +1, −0.01 eV at 0 and −0.06 eV at −1. The results include those changes, while the structures and the relaxation that follows a capture are the first cell's. Any other charge takes the change of the nearest one that was repeated. Counting from the valence-band top, the first cell alone gave (+1/0) at 4.33 eV; (0/−1) at 5.29 eV.", "At a charge of +1, it has 6 O at 1.94 Å, where Al had 6 O at 1.90 Å. At a charge of 0, with one unpaired electron and 87% of the atoms' spin on one Ti, it has 6 O at 1.99 Å, where Al had 6 O at 1.90 Å. At a charge of −1, with two unpaired electrons and 71% of the atoms' spin on one Ti, it has 6 O at 2.02 Å, where Al had 6 O at 1.90 Å.", "Of that relaxation, 0.41 eV is the correction for the cell's size, mostly for the ions' polarisation beyond it. The motion and its forces are only those within the cell. By the forces that set off that motion, the phonons' mean energy is 79 meV, and so the Huang–Rhys factor is 13. That makes the band 0.68 eV wide at half its height in the cold, and 0.71 eV at 300 K. The two states' parabolas cross 2.6 eV up, which is the classical barrier to capture without light. Any error in HSE06's gap passes into these energies. Stiff modes rule the phonons' mean energy, so the Huang–Rhys factor is a lower bound. This isn't the light of a transition within Ti's own d or f shells, which wasn't calculated. The hole is taken from its band's edge, though by this method it first traps itself in this crystal, by 0.36 eV, which would lower the zero-phonon line by as much. In our tests of an earlier version of this method in GaN, emission peaks were 0.15 to 0.9 eV too low, or 4 to 26% of its gap.", "Where Ti has a partly filled d or f shell, its levels are less sure, since r²SCAN misplaces such a shell. At a charge of −3 a state with two unpaired electrons lay lowest in PBEsol, but had some of its charge in a band. So the one that was kept, with no unpaired electrons, may be an excited state, and that charge more stable than it seems. Much of the conduction-band bottom lies on La, whose 4f levels r²SCAN misplaces, so the defect's levels are less sure than usual.", "With the Fermi level at the valence-band top, the formation energy is 17.83 eV at a charge of −3. By these runs that charge is never stable, and in a larger cell the defect may not keep it.", "O₂ is taken as no richer than at 1000 K and 1 bar, and all else is at 0 K. With the Fermi level less than 3.79 eV above the valence-band top its energy is below zero, so it would form until it had pushed the Fermi level back.", "The level (0/−1) lies inside r²SCAN's own conduction band, and would leave the gap if it moved with that edge to HSE06's. The level (0/−1) lies so near the conduction-band bottom that the charge −1 may not be stable. HSE06 often makes so wide a gap too narrow, by a few tenths of an eV or, in the widest, by over 2 eV, so levels may lie further from one edge or both than is given, and one just inside the true gap may be missed. The edges' error also passes into the formation energies of charged states, and of those with a shallow or localised carrier.", "The chemical potentials rest on energies at 0 K in r²SCAN, by our DFT code, of the elements, the host and any competing phases, each relaxed within its symmetry and searched for lower magnetic states in small cells. Those phases were picked from lists of known and predicted crystals by earlier calculations and learned potentials' estimates, so one may have been missed. Unmeasured cells that seem to be only the host with a little of the guest weren't counted.", "The formation energy depends only on the difference between the two chemical potentials, and other pairs may give the same."], "on HSE06": ["Our DFT code then relaxed the perfect cell and five of the defect's structures in HSE06, on the same lattice. The perfect cell's atoms moved by up to 0.03 Å, which gained 0.03 eV, and the defect's structures were given the same moves beforehand. The valence-band top and the gap of 5.48 eV are HSE06's by our DFT code for the crystal's own cell, whose atoms were relaxed likewise, but on a k-mesh and with its symmetry kept. That widened the gap by 0.16 eV.", "At each structure's end our DFT code searched for a lower electronic state, with the net spin free. The atoms were held in that search, so it can miss a state that is lower only once they have moved. For the states that count it found none more than 0.03 eV lower.", "With r²SCAN, VASP also relaxed the states that are stable or nearly so in a larger supercell, of 200 atoms whose images lie 14.2 Å apart, and corrected them likewise. That changed their energies by 0.00 eV at +1, −0.01 eV at 0 and −0.06 eV at −1. HSE06 wasn't run in that cell, and its energies at those charges are given the same changes. Any other charge takes the change of the nearest one that was repeated.", "As the Fermi level rises through the gap, the defect's charge goes from +1 to 0, then −1. (+1/0) lies 4.06 eV above the valence-band top and 1.42 eV below the conduction-band bottom. (0/−1) lies 5.42 eV above the valence-band top and 0.06 eV below the conduction-band bottom.", "At a charge of +1, it has 6 O at 1.93 Å, where Al had 6 O at 1.91 Å. At a charge of 0, with one unpaired electron and 78% of the atoms' spin on one Ti, it has 6 O at 1.97 to 2.00 Å, where Al had 6 O at 1.91 Å. At a charge of −1, with two unpaired electrons and 68% of the atoms' spin on one Ti, it has 6 O at 2.04 Å, where Al had 6 O at 1.91 Å.", "In HSE06 some of the charge is in a band at a charge of −3, so that state is left out.", "The defect's own relaxation in HSE06 gained 0.02 eV at +1, 0.03 eV at 0 and 0.08 eV at −1.", "At a charge of 0 the defect can capture a hole from the valence-band top, which frees 4.06 eV. The atoms then move, by 1.7 amu^½ Å in mass-weighted distance, and give 1.00 eV to phonons, so the emission peaks at 3.05 eV. Of that relaxation, 0.40 eV is the correction for the cell's size, mostly for the ions' polarisation beyond it. The motion and its forces are only those within the cell. By the forces that set off that motion, the phonons' mean energy is 85 meV, and so the Huang–Rhys factor is 12. That makes the band 0.69 eV wide at half its height in the cold, and 0.71 eV at 300 K. The two states' parabolas cross 2.3 eV up, which is the classical barrier to capture without light. Any error in HSE06's gap passes into these energies. Stiff modes rule the phonons' mean energy, so the Huang–Rhys factor is a lower bound. This isn't the light of a transition within Ti's own d or f shells, which wasn't calculated. This hybrid's light, as it's calculated here, wasn't checked against measurement.", "Where Ti has a partly filled d or f shell, its levels are less sure, since its starting structures and spins come from semilocal functionals, and a hybrid too can misplace such a shell. Much of the conduction-band bottom lies on La, whose 4f levels r²SCAN misplaces, so the defect's levels are less sure than usual.", "The level (0/−1) lies so near the conduction-band bottom that the charge −1 may not be stable. HSE06 often makes so wide a gap too narrow, by a few tenths of an eV or, in the widest, by over 2 eV, so levels may lie further from one edge or both than is given, and one just inside the true gap may be missed."], "on DD-RSH-CAM": ["Our DFT code then relaxed the perfect cell and five of the defect's structures in DD-RSH-CAM, on the same lattice. The perfect cell's atoms moved by up to 0.02 Å, which gained 0.02 eV, and the defect's structures were given the same moves beforehand. The valence-band top and the gap of 6.42 eV are DD-RSH-CAM's by our DFT code for the crystal's own cell, whose atoms were relaxed likewise, but on a k-mesh and with its symmetry kept. That widened the gap by 0.10 eV. DD-RSH-CAM's share of exact exchange falls from 100% at short range to 23% at long range, which is the inverse of the crystal's electronic permittivity, and is half way between at 0.3 Å.", "At each structure's end our DFT code searched for a lower electronic state, with the net spin free. The atoms were held in that search, so it can miss a state that is lower only once they have moved. For the states that count it found none more than 0.03 eV lower.", "With r²SCAN, VASP also relaxed the states that are stable or nearly so in a larger supercell, of 200 atoms whose images lie 14.2 Å apart, and corrected them likewise. That changed their energies by 0.00 eV at +1, −0.01 eV at 0 and −0.06 eV at −1. DD-RSH-CAM wasn't run in that cell, and its energies at those charges are given the same changes. Any other charge takes the change of the nearest one that was repeated.", "As the Fermi level rises through the gap, the defect's charge goes from +1 to 0, then −1. (+1/0) lies 4.55 eV above the valence-band top and 1.87 eV below the conduction-band bottom. (0/−1) lies 6.22 eV above the valence-band top and 0.20 eV below the conduction-band bottom.", "That puts (+1/0) 1.00 eV and (0/−1) 0.08 eV below HSE06's conduction-band bottom.", "At a charge of +1, it has 6 O at 1.92 Å, where Al had 6 O at 1.90 Å. At a charge of 0, with one unpaired electron and 82% of the atoms' spin on one Ti, it has 6 O at 1.98 to 2.01 Å, where Al had 6 O at 1.90 Å. At a charge of −1, with two unpaired electrons and 73% of the atoms' spin on one Ti, it has 6 O at 2.05 Å, where Al had 6 O at 1.90 Å.", "In DD-RSH-CAM some of the charge is in a band at a charge of −3, so that state is left out.", "The defect's own relaxation in DD-RSH-CAM gained 0.03 eV at +1, 0.04 eV at 0 and 0.15 eV at −1.", "At a charge of 0 the defect can capture a hole from the valence-band top, which frees 4.55 eV. The atoms then move, by 1.7 amu^½ Å in mass-weighted distance, and give 1.14 eV to phonons, so the emission peaks at 3.41 eV. Of that relaxation, 0.41 eV is the correction for the cell's size, mostly for the ions' polarisation beyond it. The motion and its forces are only those within the cell. By the forces that set off that motion, the phonons' mean energy is 87 meV, and so the Huang–Rhys factor is 13. That makes the band 0.74 eV wide at half its height in the cold, and 0.77 eV at 300 K. The two states' parabolas cross 2.5 eV up, which is the classical barrier to capture without light. Any error in DD-RSH-CAM's gap passes into these energies. Stiff modes rule the phonons' mean energy, so the Huang–Rhys factor is a lower bound. This isn't the light of a transition within Ti's own d or f shells, which wasn't calculated. This hybrid's light, as it's calculated here, wasn't checked against measurement.", "Where Ti has a partly filled d or f shell, its levels are less sure, since its starting structures and spins come from semilocal functionals, and a hybrid too can misplace such a shell. Much of the conduction-band bottom lies on La, whose 4f levels r²SCAN misplaces, so the defect's levels are less sure than usual.", "In our tests on oxides of Zn, Cd or main-group metals, DD-RSH-CAM's gap was usually wider than the measured one, in nine of them by 0.7 eV on average. So this gap may be too wide, and levels may lie nearer one edge or both than is given."]}, "run_times": ["HSE06 single point, with a search for lower states, in our DFT code, 2 runs (80 atoms): 111 to 240 s each on 8 vCPUs (AMD EPYC).", "HSE06 relaxation, with a search for lower states, in our DFT code, 6 runs (80 atoms): 300 to 7,774 s each on 8 vCPUs (AMD EPYC, Intel Xeon).", "HSE06 band edges of the host in our DFT code (10 atoms): 9 s on 16 vCPUs (AMD EPYC).", "HSE06 relaxation of the host's own cell in our DFT code (10 atoms): 35 s on 8 vCPUs (Intel Xeon).", "HSE06 band edges of the host in our DFT code (10 atoms): 36 s on 8 vCPUs (Intel Xeon).", "DD-RSH-CAM single point, with a search for lower states, in our DFT code, 2 runs (80 atoms): 145 to 349 s each on 8 vCPUs (AMD EPYC).", "DD-RSH-CAM relaxation, with a search for lower states, in our DFT code, 6 runs (80 atoms): 354 to 6,954 s each on 8 vCPUs (AMD EPYC, Intel Xeon).", "DD-RSH-CAM band edges of the host in our DFT code (10 atoms): 19 s on 16 vCPUs (AMD EPYC).", "DD-RSH-CAM relaxation of the host's own cell in our DFT code (10 atoms): 54 s on 8 vCPUs (Intel Xeon).", "DD-RSH-CAM band edges of the host in our DFT code (10 atoms): 38 s on 8 vCPUs (AMD EPYC).", "HSE06 single point of a reference in our DFT code, 2 runs (1 to 2 atoms): 11 to 37 s each on 8 vCPUs (AMD EPYC).", "r²SCAN single point, with a search for lower states, in our DFT code, 4 runs (80 atoms): 42 to 197 s each on 8 vCPUs (AMD EPYC, Intel Xeon).", "r²SCAN single point of a reference in our DFT code, 2 runs (1 to 2 atoms): 3 to 6 s each on 8 vCPUs (AMD EPYC).", "G₀W₀ of the host in our DFT code (10 atoms): 23 s on 16 vCPUs (Intel Xeon).", "G₀W₀ of a doped supercell in our DFT code (80 atoms): 63 s on 16 vCPUs (AMD EPYC)."]}